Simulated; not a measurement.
{"formula": "MgHgSe2", "space_group": "P3m1", "property": "point defect", "of": {"defect": "interstitial Hg"}, "method": {"name": "HSE06 supercell at one k-point, with the atoms held where r²SCAN+rVV10 left them after a search in PBEsol, and corrected for its size", "program": "VASP 6.6.1, with our DFT code for the band gap and the permittivities, and pydefect 0.10.1 for the correction"}, "notes": ["Charges from +2 to 0 were calculated, in a supercell of 48 atoms whose images lie 11.0 Å apart. There, at one mean-value k-point, away from Γ, VASP relaxed eight defect structures with PBEsol, and then, with r²SCAN+rVV10, the best at each charge that the defect held. A relaxation stops, often at its first step in the second functional, once it is predicted to gain under 4 meV more in the first or 8 meV in the second, and that gain is counted. One that runs out of steps may have up to 50 meV left. The size correction (after Kumagai and Oba) uses a static permittivity of 10.8 to 13.1 by axis.", "Only its likeliest places were calculated, so a lower one may have been missed. Only the nearest neighbours are listed, so longer bonds may be left out.", "The remaining notes are on the crystal's structure and ground state.", "Without spin–orbit coupling, a narrow gap in r²SCAN+rVV10 of a compound of Sb, Te, Hg or Tl can be too wide as well as too narrow."], "caution": "Some of these results are doubtful; see the notes after them.", "structure": {"cell": {"a": 4.279, "c": 6.94}, "sites": [["Mg", "1a", 0, 0, 0], ["Hg", "1b", "1/3", "2/3", 0.4892], ["Se", "1a", 0, 0, 0.6283], ["Se", "1b", "1/3", "2/3", 0.106]], "relaxed_in": "r²SCAN+rVV10", "starting_structure": "a calculated one from the Open Quantum Materials Database"}, "values": {"host_band_gap_eV": 1.15, "stable_charges": [2, 0], "further_charges_may_be_stable": true, "transition_levels": [{"charges": "+2/0", "above_valence_band_eV": 0.95, "below_conduction_band_eV": 0.19}]}, "ground_state": {"method": "r²SCAN+rVV10", "program": "our DFT code", "energy_above_hull_meV_per_atom": 38, "magnetic_order": "none"}, "notes_on_the_results": {"notes": ["VASP then ran HSE06 on three of the defect's structures and on the perfect cell, with the atoms held. Those are the states that were stable in r²SCAN or might become so, and the hybrid hasn't tested any other charge. The valence-band top is the perfect cell's highest level, moved by r²SCAN's step from its k-point to the true top, and the gap of 1.1 eV is HSE06's by our DFT code. These values leave out spin–orbit coupling, which narrows the ground state's gap by 0.09 eV.", "As the Fermi level rises through the gap, the defect's charge goes from +2 to 0. (+2/0) lies 0.95 eV above the valence-band top and 0.19 eV below the conduction-band bottom. It takes more than one electron at once, but there the charge +1 lies 0.08 eV higher, so near that a negative U isn't shown. No negative state was found to be stable in the gap.", "Counting from the valence-band top, the study from r²SCAN+rVV10's energies, in the same gap, has (+2/0) at 0.86 eV.", "At a charge of +2, it has 3 Se at 2.62 Å and 2 Hg at 3.10 to 3.16 Å. At a charge of 0, it has 3 Mg at 2.81 Å, 6 Se at 2.96 to 3.37 Å and 3 Hg at 3.25 to 3.31 Å.", "No run was made at a negative charge, since the search stops where PBEsol shows no level of the defect's own for more electrons, so such a state isn't ruled out.", "Another form of this crystal is 3 meV per atom lower, so this one may be unstable to a distortion that this supercell can't hold."], "on_the_method": {"known_error": "This sort of defect wasn't checked systematically, but donors' levels deeper than 0.1 eV were 0.3 eV from measured ones on average, and anion vacancies' 0.5 eV."}}, "run_times": {"this_property": ["Our DFT code, r²SCAN single point, 2 runs (4 atoms): 5 s (108 k-points) and 10 s (450 k-points) on 4 vCPUs (AMD EPYC).", "Our DFT code, r²SCAN single point with band energies, 2 runs (4 atoms, 243 k-points): 5 s (bands at 4 k-points) and 13 s (bands at 173 k-points) on 4 vCPUs (AMD EPYC).", "Our DFT code, HSE06 single point (4 atoms, 196 k-points): 22 s on 16 vCPUs (AMD EPYC).", "Our DFT code, r²SCAN single point with band energies (4 atoms, 240 k-points, bands at 4 k-points): 7 s on 4 vCPUs (AMD EPYC).", "Our DFT code, r²SCAN DFPT Γ-point phonons, permittivity and Born charges with their ground state (4 atoms, 450 k-points, further k-points of its own for the field's response): 26 s on 16 vCPUs (AMD EPYC).", "pydefect, finite-size charge corrections, 10 runs: 2 to 3 s each on 4 vCPUs (AMD EPYC), summing to 21 s.", "Its runs, timed or not, include those on the perfect crystal, and the semilocal search for the defect's structures."]}}